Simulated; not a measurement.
{"material": "amorphous SiO₂/largely crystalline HfO₂ with an oxide layer of 75% Pb and 25% Ce", "family": "dipole layers between amorphous silica and largely crystalline hafnia", "design": {"dopant": "Pb", "codopant": "Ce", "share": 25}, "added_cations_1e14_per_cm2": {"Ce": 1.81, "Pb": 5.44}, "method": "Learned potentials made this structure. NEP89 quenched the two films, and PET-MAD relaxed them, and then, with every mass set to 25 u, melted the middle of the stack at 5000 K, held it at 3200 K for 4.5 ps, cooled it to 1400 K in 9 ps and then to 100 K, and relaxed it. r²SCAN at 500 eV (PAW, Γ point, dipole correction) then relaxed it for up to 12 steps, towards 0.12 eV/Å. Atoms tagged 0 stayed where the potentials put them, and those tagged 2 moved as one body. The undoped stacks' and crystalline oxides' values were calculated beforehand in the DFT code, with the same PAW files. A threshold shift is the vacuum step of a blank, which is the same stack with a layer of HfO₂, less this stack's.", "check_against_measurements": "This method missed its check: for six elements, differences between mean shifts were 0.32 V off, where 0.25 was allowed and predicting no change gives 0.44. That supports a large change's direction, and not its size. The other quantities are unchecked. No measured shift was compared for Ce. No measured shift was compared for Pb.", "limits": "There is no silicon channel, gate metal or fixed charge, and the layer was put at the interface by hand. The potentials have no explicit long-range electrostatics. PET-MAD's energies favour large dipoles more than r²SCAN's do, so it probably exaggerates differences between layers. The slab's free faces can set its gap. The melt's height is fixed by an assumed volume for each oxide, which the added thickness mostly repeats.", "note": "This is one small glass. Its step scatters from glass to glass by 0.6 to 1.2 V, depending on the layer, so only the mean of many is a prediction. A state's shares are as the DFT code divides it among the atoms, and another division would give other shares.", "zero_of_the_shifts": "The blank only adds HfO₂ to HfO₂, which should shift nothing, yet its vacuum step lies 0.26 ± 0.05 V from that of the stack with no layer, for an unknown cause. So the zero of these shifts is unsure by about that much, and those from the blank were mostly more negative than the measured ones.", "threshold_shift_of_all_cells_V": {"mean": -0.707, "standard_error": 0.065, "cells": 122, "mean_from_the_stack_with_no_layer": -0.448}, "r2SCAN": {"vacuum_step_hafnia_less_silica_eV": -0.29, "slab_gap_eV": 0.784, "highest_filled_state_shares": {"Si": 0.01, "O": 0.84, "Hf": 0.03, "Pb": 0.12, "Ce": 0.0}, "lowest_empty_state_shares": {"Si": 0.0, "O": 0.03, "Hf": 0.0, "Pb": 0.0, "Ce": 0.97}, "threshold_shift_V": -1.627, "largest_force_left_eV_per_angstrom": 0.108, "dopants": {"Ce": {"effective_coordination_number": 4.78, "oxygen_bond_angstrom": 2.217, "share_of_its_oxygens_on_Si": 0.9, "share_of_its_oxygens_on_Hf": 0.1}, "Pb": {"effective_coordination_number": 3.51, "oxygen_bond_angstrom": 2.353, "share_of_its_oxygens_on_Si": 0.62, "share_of_its_oxygens_on_Hf": 0.48}}, "Si_O_Si_bridges": 35, "oxygens_on_one_Si": 26, "O_O_bonds": 0}, "structure_from_the_learned_potentials": {"cell_angstrom": [10.5, 10.5, 30.0], "elements": "Si Si O O Si O Si O O O O O Si O O O Si O O O O Si O O Si O O O O O Si O O O O O O Si O O Si O O O Si O O O O O O Si O Si O O O Si O Si Si O Si Si Si Si Si O Si O Si O O O O Hf O Hf O O Hf O O Hf Hf Hf O Hf Hf O Hf O O O O O O O O Hf Hf O O O Hf Hf O Hf O O O O O Hf O O Hf Hf O O O Hf O O O O O Hf O O O Hf Hf O O O O Hf Hf Hf O O O O O O O O O Pb O Pb Pb O Pb Ce Pb O Pb O O Ce", "tags": "111011001010100101001111001110011000111011100111001000000111101000000110222122221111121121111222212122212212221121122211112111211122212211212121111111111111111111", "positions_angstrom": [[10.35, 8.68, 11.179], [2.2, 4.542, 10.745], [9.371, 7.813, 10.182], [8.092, 8.083, 7.966], [0.246, 2.877, 9.275], [0.168, 0.096, 16.54], [3.524, 4.917, 7.992], [3.116, 3.634, 7.047], [9.542, 10.106, 11.322], [4.098, 6.416, 5.5], [4.156, 9.228, 15.492], [0.769, 2.7, 6.071], [3.336, 4.039, 15.37], [2.774, 8.664, 6.47], [2.64, 6.227, 7.633], [7.486, 1.448, 10.04], [5.498, 5.743, 6.132], [0.781, 4.213, 10.003], [1.29, 6.825, 5.544], [4.812, 10.078, 6.064], [1.845, 5.976, 11.44], [4.055, 0.357, 15.66], [1.345, 8.802, 10.606], [5.003, 9.411, 10.459], [6.309, 0.128, 6.258], [5.06, 5.32, 7.639], [9.829, 7.868, 16.986], [9.195, 5.312, 11.441], [3.357, 4.727, 9.589], [6.863, 2.955, 7.701], [2.055, 2.389, 7.027], [5.066, 1.654, 9.37], [2.07, 3.113, 15.632], [10.346, 6.828, 7.885], [1.585, 2.335, 8.585], [8.13, 5.674, 8.979], [0.537, 1.108, 12.883], [9.894, 1.149, 11.78], [6.802, 6.476, 11.034], [6.619, 6.899, 6.076], [4.991, 5.579, 17.206], [10.24, 1.873, 10.386], [5.875, 2.076, 12.216], [3.594, 10.123, 8.499], [2.75, 7.057, 6.239], [7.16, 3.834, 10.687], [4.479, 6.292, 12.34], [8.513, 1.919, 12.308], [6.418, 1.572, 5.499], [9.166, 7.465, 5.644], [10.346, 8.039, 12.664], [3.431, 10.082, 6.893], [10.021, 4.987, 6.134], [7.791, 7.989, 6.359], [2.642, 0.963, 6.529], [6.151, 4.342, 5.525], [6.517, 0.387, 7.843], [6.094, 6.285, 12.518], [3.413, 0.784, 11.127], [4.276, 0.278, 9.851], [7.235, 2.371, 11.388], [9.66, 3.036, 8.054], [7.881, 5.279, 10.572], [9.029, 7.041, 8.806], [10.364, 6.546, 6.274], [6.956, 3.012, 6.068], [6.589, 1.735, 8.729], [8.534, 3.008, 5.672], [9.867, 3.431, 6.479], [3.991, 4.248, 16.924], [9.78, 9.482, 17.315], [7.341, 9.453, 5.806], [5.938, 7.374, 24.495], [8.33, 9.123, 22.488], [3.13, 0.373, 24.442], [3.581, 3.815, 19.188], [5.609, 2.124, 22.684], [9.747, 0.37, 22.973], [5.937, 0.374, 24.495], [3.081, 9.125, 22.485], [3.554, 7.461, 19.248], [5.383, 5.149, 18.723], [2.296, 2.286, 18.64], [0.791, 2.097, 20.465], [3.595, 0.474, 19.075], [7.082, 9.123, 24.072], [2.119, 0.519, 20.497], [6.55, 0.309, 17.701], [4.496, 7.374, 22.968], [2.988, 0.701, 16.841], [6.072, 2.147, 20.496], [10.212, 0.378, 20.983], [7.532, 6.677, 19.427], [5.609, 5.623, 22.683], [3.08, 2.125, 22.486], [0.688, 0.37, 24.498], [3.08, 5.627, 22.486], [4.41, 3.388, 14.331], [8.378, 3.875, 24.447], [9.303, 7.317, 19.015], [1.834, 5.621, 24.073], [5.938, 3.875, 24.497], [0.358, 9.122, 22.685], [7.355, 1.414, 19.132], [7.083, 5.623, 24.073], [1.833, 2.122, 24.073], [10.196, 9.265, 18.926], [7.082, 2.123, 24.073], [0.688, 3.872, 24.501], [3.129, 3.874, 24.441], [2.094, 3.794, 20.6], [5.946, 5.647, 15.923], [8.33, 2.125, 22.489], [6.335, 5.593, 20.552], [7.22, 3.84, 20.536], [3.13, 7.374, 24.444], [9.746, 7.371, 22.973], [4.497, 3.875, 22.969], [4.762, 0.586, 20.825], [10.114, 3.876, 20.827], [4.224, 7.003, 17.281], [1.088, 5.536, 20.539], [0.358, 5.622, 22.686], [5.15, 9.74, 18.464], [10.31, 3.517, 16.735], [8.192, 9.834, 17.248], [0.357, 2.122, 22.688], [3.888, 2.068, 12.616], [4.752, 3.873, 20.851], [2.624, 5.633, 18.959], [0.69, 7.372, 24.498], [1.835, 9.12, 24.072], [9.746, 3.871, 22.974], [10.336, 1.876, 18.736], [8.379, 7.374, 24.448], [8.379, 0.372, 24.446], [1.969, 7.399, 20.607], [1.032, 9.305, 20.53], [4.497, 0.375, 22.97], [1.037, 1.941, 17.04], [5.608, 9.124, 22.682], [10.025, 7.393, 20.849], [8.33, 5.626, 22.488], [5.552, 0.908, 16.041], [6.762, 5.023, 13.204], [3.002, 5.579, 14.937], [2.559, 9.164, 18.962], [6.282, 7.723, 13.305], [2.723, 3.477, 11.834], [0.725, 5.502, 16.595], [4.835, 7.11, 20.72], [0.058, 5.847, 12.979], [8.755, 3.496, 18.695], [3.47, 0.834, 14.177], [1.26, 9.887, 14.086], [3.174, 7.804, 11.176], [7.012, 9.052, 11.431], [4.885, 2.177, 18.806], [6.644, 3.705, 14.88], [10.44, 5.71, 18.809], [2.958, 8.371, 13.108], [4.331, 7.364, 14.661]]}, "structure_after_r2SCAN": {"cell_angstrom": [10.5, 10.5, 30.0], "elements": "Si Si O O Si O Si O O O O O Si O O O Si O O O O Si O O Si O O O O O Si O O O O O O Si O O Si O O O Si O O O O O O Si O Si O O O Si O Si Si O Si Si Si Si Si O Si O Si O O O O Hf O Hf O O Hf O O Hf Hf Hf O Hf Hf O Hf O O O O O O O O Hf Hf O O O Hf Hf O Hf O O O O O Hf O O Hf Hf O O O Hf O O O O O Hf O O O Hf Hf O O O O Hf Hf Hf O O O O O O O O O Pb O Pb Pb O Pb Ce Pb O Pb O O Ce", "tags": "111011001010100101001111001110011000111011100111001000000111101000000110222122221111121121111222212122212212221121122211112111211122212211212121111111111111111111", "positions_angstrom": [[10.306, 8.82, 11.091], [2.1, 4.708, 10.633], [9.358, 7.846, 10.167], [8.092, 8.083, 7.966], [0.254, 2.946, 9.26], [-0.291, 0.484, 16.237], [3.524, 4.917, 7.992], [3.116, 3.634, 7.047], [9.477, 10.239, 11.174], [4.098, 6.416, 5.5], [4.117, 9.588, 15.282], [0.769, 2.7, 6.071], [2.953, 4.348, 15.055], [2.774, 8.664, 6.47], [2.64, 6.227, 7.633], [7.428, 1.486, 10.07], [5.498, 5.743, 6.132], [0.75, 4.389, 9.777], [1.29, 6.825, 5.544], [4.812, 10.078, 6.064], [1.76, 6.175, 11.249], [3.764, 0.687, 15.445], [1.272, 8.971, 10.446], [4.949, 9.597, 10.525], [6.309, 0.128, 6.258], [5.06, 5.32, 7.639], [9.181, 8.327, 16.688], [9.155, 5.32, 11.471], [3.364, 4.742, 9.584], [6.863, 2.955, 7.701], [2.055, 2.389, 7.027], [5.038, 1.725, 9.29], [1.697, 3.396, 15.262], [10.346, 6.828, 7.885], [1.585, 2.335, 8.585], [8.13, 5.674, 8.979], [0.33, 1.133, 12.966], [9.783, 1.247, 11.782], [6.806, 6.564, 10.994], [6.619, 6.899, 6.076], [4.468, 5.944, 16.964], [10.244, 2.099, 10.494], [5.726, 2.186, 12.161], [3.594, 10.123, 8.499], [2.75, 7.057, 6.239], [7.096, 3.899, 10.683], [4.378, 6.506, 12.09], [8.379, 1.957, 12.316], [6.418, 1.572, 5.499], [9.166, 7.465, 5.644], [10.342, 8.228, 12.593], [3.431, 10.082, 6.893], [10.021, 4.987, 6.134], [7.791, 7.989, 6.359], [2.642, 0.963, 6.529], [6.151, 4.342, 5.525], [6.517, 0.387, 7.843], [5.97, 6.423, 12.412], [3.264, 0.984, 10.98], [4.212, 0.404, 9.82], [7.124, 2.445, 11.395], [9.66, 3.036, 8.054], [7.856, 5.324, 10.579], [9.029, 7.041, 8.806], [10.364, 6.546, 6.274], [6.956, 3.012, 6.068], [6.589, 1.735, 8.729], [8.534, 3.008, 5.672], [9.867, 3.431, 6.479], [3.529, 4.594, 16.64], [9.247, 9.937, 17.036], [7.341, 9.453, 5.806], [5.164, 7.781, 24.183], [7.556, 9.53, 22.176], [2.356, 0.78, 24.131], [3.032, 4.17, 18.876], [4.835, 2.531, 22.372], [8.973, 0.777, 22.661], [5.163, 0.781, 24.184], [2.307, 9.532, 22.174], [2.929, 7.777, 18.934], [4.746, 5.599, 18.511], [1.883, 2.623, 18.247], [0.193, 2.443, 20.221], [3.076, 0.828, 18.771], [6.308, 9.53, 23.761], [1.51, 0.903, 20.133], [6.062, 0.85, 17.56], [3.722, 7.781, 22.657], [2.575, 0.92, 16.523], [5.53, 2.556, 20.3], [9.593, 0.762, 20.688], [6.893, 7.13, 19.176], [4.835, 6.03, 22.371], [2.306, 2.532, 22.174], [-0.086, 0.777, 24.187], [2.306, 6.034, 22.174], [4.118, 3.665, 14.132], [7.604, 4.282, 24.135], [8.658, 7.764, 18.714], [1.059, 6.028, 23.762], [5.163, 4.282, 24.185], [-0.416, 9.529, 22.374], [6.902, 1.769, 19.097], [6.309, 6.03, 23.762], [1.059, 2.528, 23.762], [9.694, 9.666, 18.625], [6.308, 2.53, 23.762], [-0.086, 4.279, 24.19], [2.354, 4.28, 24.13], [1.456, 4.169, 20.217], [5.545, 6.007, 15.781], [7.556, 2.532, 22.177], [5.736, 6.038, 20.332], [6.596, 4.294, 20.182], [2.356, 7.781, 24.133], [8.972, 7.778, 22.662], [3.723, 4.282, 22.657], [4.124, 1.008, 20.539], [9.447, 4.269, 20.517], [3.655, 7.347, 16.939], [0.431, 5.894, 20.251], [-0.416, 6.028, 22.375], [4.698, 10.178, 18.184], [9.998, 4.026, 16.494], [7.705, 10.436, 16.99], [-0.417, 2.529, 22.377], [3.716, 2.273, 12.474], [4.112, 4.259, 20.575], [1.96, 5.96, 18.556], [-0.084, 7.778, 24.186], [1.06, 9.527, 23.761], [8.972, 4.278, 22.662], [9.87, 2.304, 18.425], [7.605, 7.781, 24.136], [7.605, 0.779, 24.134], [1.323, 7.736, 20.246], [0.448, 9.687, 20.273], [3.723, 0.782, 22.659], [0.585, 2.356, 16.711], [4.834, 9.531, 22.371], [9.352, 7.825, 20.551], [7.556, 6.032, 22.177], [5.151, 1.452, 15.834], [6.528, 5.145, 13.149], [2.712, 5.889, 14.58], [2.058, 9.52, 18.693], [6.155, 7.854, 13.214], [2.446, 3.644, 11.782], [0.384, 6.018, 16.5], [4.159, 7.512, 20.438], [0.095, 5.986, 12.925], [8.239, 3.904, 18.452], [3.196, 1.057, 13.942], [1.038, 9.959, 14.16], [3.091, 8.008, 11.027], [6.976, 9.179, 11.44], [4.461, 2.558, 18.518], [6.283, 3.937, 14.898], [9.773, 6.136, 18.524], [2.863, 8.588, 12.959], [4.14, 7.677, 14.505]]}, "run_times": ["melt and quench of 2 cells with the learned potential PET-MAD, 64 runs (162 atoms): 2,190 to 7,304 s each on 4 vCPUs (AMD EPYC, Intel Xeon).", "r²SCAN relaxation, 128 runs (162 atoms): 320 to 14,587 s each on 16 vCPUs (AMD EPYC, Intel Xeon).", "HSE06 single point, 3 runs (162 atoms): 591 to 923 s each on 16 vCPUs (AMD EPYC)."]}